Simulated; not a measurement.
{"formula": "MgHg3Te4", "space_group": "P-43m", "property": "shifts of the vibrations at Γ with pressure", "method": {"name": "harmonic modes at Γ, from force constants by displacements in r²SCAN+rVV10, in cells with 1% less and more volume, with the shape and atoms relaxed", "program": "The DFT code, with our own scripts for the modes and their slopes", "known_error": "In our tests on 14 insulators without moments, half of 62 measured slopes, all under 10 cm⁻¹ per GPa, were met within 0.4, and nine in ten within 1.1."}, "notes": ["A Grüneisen parameter is −d ln ν/d ln V, and a slope is that times the frequency over the bulk modulus, both at zero pressure and 0 K.", "Under 50 cm⁻¹ neither a Grüneisen parameter nor a slope counts as a value, since a small error in the forces can change them much.", "In our tests, two codes' Grüneisen parameters differed by up to 0.15 for lines above 170 cm⁻¹, and mostly by up to 0.4 for those from 90 to 150, and none under 90 was compared. For a line near 90 cm⁻¹ that pressure softens fast, they were −5.9 and −4.4.", "Polar modes are taken at their transverse frequencies.", "The values leave out spin–orbit coupling.", "The remaining notes are on the crystal's structure and ground state.", "The ground state's two gaps alone don't show whether spin–orbit coupling has inverted the bands.", "With spin–orbit coupling a gap in r²SCAN+rVV10 is usually too narrow, unless the bands are inverted, so it needn't be nearer the real one than the gap without."], "caution": "Some of these results are doubtful; see the notes after them.", "values": {"highest_mode_slope_cm-1_per_GPa": 10.8, "highest_mode_gruneisen_parameter": 1.81, "least_gruneisen_parameter_of_modes_from_50_cm-1": 1.4, "modes": [{"frequency_cm-1": 11, "symmetry": "T1", "allowed_in": "neither Raman nor infrared", "gruneisen_parameter": null, "slope_cm-1_per_GPa": null, "kinetic_energy_and_motion": "Hg 78%, Te 22%"}, {"frequency_cm-1": 27, "symmetry": "T2", "allowed_in": "Raman and infrared", "gruneisen_parameter": null, "slope_cm-1_per_GPa": null, "kinetic_energy_and_motion": "Hg 52%, Te 40%"}, {"frequency_cm-1": 100, "symmetry": "T2", "allowed_in": "Raman and infrared", "gruneisen_parameter": 1.7, "slope_cm-1_per_GPa": 4.0, "kinetic_energy_and_motion": "Hg 66%, Te 32%; stretches Hg–Te"}, {"frequency_cm-1": 120, "symmetry": "T2", "allowed_in": "Raman and infrared", "gruneisen_parameter": 1.8, "slope_cm-1_per_GPa": 5.2, "kinetic_energy_and_motion": "Te 71%, Hg 28%; stretches Hg–Te"}, {"frequency_cm-1": 127, "symmetry": "A1", "allowed_in": "Raman", "gruneisen_parameter": 1.4, "slope_cm-1_per_GPa": 4.3, "kinetic_energy_and_motion": "Te 100%"}, {"frequency_cm-1": 129, "symmetry": "E", "allowed_in": "Raman", "gruneisen_parameter": 1.6, "slope_cm-1_per_GPa": 4.8, "kinetic_energy_and_motion": "Te 100%; stretches Hg–Te"}, {"frequency_cm-1": 133, "symmetry": "T1", "allowed_in": "neither Raman nor infrared", "gruneisen_parameter": 2.0, "slope_cm-1_per_GPa": 6.3, "kinetic_energy_and_motion": "Te 78%, Hg 22%; stretches Hg–Te"}, {"frequency_cm-1": 249, "symmetry": "T2", "allowed_in": "Raman and infrared", "gruneisen_parameter": 1.81, "slope_cm-1_per_GPa": 10.8, "kinetic_energy_and_motion": "Mg 88%; stretches Mg–Te"}], "bulk_modulus_GPa": 42}, "structure": {"cell": {"a": 6.504}, "sites": [["Mg", "1a", 0, 0, 0], ["Hg", "3c", 0, 0.5, 0.5], ["Te", "4e", 0.2473, 0.2473, 0.2473]], "relaxed_in": "r²SCAN+rVV10", "starting_structure": "a calculated one, made by putting other elements into a structure from the Materials Project or the Crystallography Open Database and relaxing it with the learned potential PET-OMat"}, "ground_state": {"method": "r²SCAN+rVV10", "program": "dft", "energy_above_hull_meV_per_atom": 13, "magnetic_order": "none"}, "notes_on_the_results": {"notes": ["The lowest frequency is too near zero to tell whether the crystal would distort, since for such a vibration a real one under 20 cm⁻¹ can't be told from an imaginary one.", "A separate calculation of its harmonic spectrum, by frozen waves, found no imaginary mode at its own wavevectors.", "The remaining notes are on the crystal's structure and ground state.", "In r²SCAN+rVV10, a gap as narrow as this crystal's is often half the real one, or less."]}, "run_times": {"this_property": ["r²SCAN+rVV10 relaxation in a fixed cell, 3 runs (8 atoms, 128 k-points): from 12 s (1 step) to 17 s (3 steps) on 4 vCPUs (AMD EPYC), summing to 45 s.", "r²SCAN+rVV10 finite-difference Γ-point phonons with their ground state, 4 runs (8 atoms): from 34 s (128 k-points) to 2.2 min (9×9×9 k-mesh) on 16 vCPUs (AMD EPYC), summing to 6.6 min.", "Together these used 1.8 vCPU-hours."]}}